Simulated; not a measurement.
{"defect": "Mg in place of Ga", "passivant": "H", "place": "3.7 Å into the GaN from interface 1, the Ga face, (0001), of GaN under Al₀.₂₅Ga₀.₇₅N", "stack": "Al₀.₂₅Ga₀.₇₅N on GaN(0001)", "series": ["H beside an impurity on one Ga site of GaN (at Ga127) in a stack of Al₀.₂₅Ga₀.₇₅N on GaN(0001), by the impurity"], "model": "The clean cell has 320 atoms and is 12.7 × 11.0 Å in the plane. It repeats 13 Å of GaN and 13 Å of Al₀.₂₅Ga₀.₇₅N, with no vacuum. The cell is a coherent (0001) superlattice of 13 Å of GaN and 13 Å of Al₀.₂₅Ga₀.₇₅N, with GaN's r²SCAN lattice constant in the plane (a = 3.184 Å). The Al₀.₂₅Ga₀.₇₅N is stretched by 0.7%. An alloy is ordered, so that each site's four neighbours have their sublattice's mean composition, and its band edges differ somewhat from a random one's. The stack has no carriers to screen its interfaces' polarisation charges, so each layer has a field, and there is no electron gas. It was built from the ideal lattices, and r²SCAN relaxed its atoms and its period.", "method": "Plane-wave PAW DFT in our DFT code, with waves that fade out about a cutoff of 510 eV and end at 561, the one k-point (¼, ¼, ¼) and 0.01 eV of Gaussian smearing. The meta-GGA r²SCAN and the screened hybrid HSE06 each relaxed all the atoms, at a fixed lattice. The learned potential PET-MAD, which knows no charge, relaxed 52 starts of the bare defect and 76 with the passivant, and proposed their forms. Rough neutral single points, and then the relaxed states' orbitals, suggested which charges could be stable with the Fermi level between about -0.3 and 3.5 eV on HSE06's scale below. No charge past ±4 was tried, nor past ±2 in a cell that differs from the clean one only by an O atom or an added H. r²SCAN relaxed the likeliest forms, and any that were built by rule, with the charge +1, 0 or −1 when bare and +2, +1 or 0 with the passivant. In each charge that the bare defect or the passivated one held, it also relaxed any new form among the lowest two that another learned potential found from those forms and 32 or more distortions. For the bare and the passivated defect that search had two rounds, whose starts and forms are counted together, repeats included. The second had more and other distortions, and handed up to twice as many forms to r²SCAN. HSE06 relaxed the lowest of them, and further starts. Each charge's lowest state was then solved again with a free spin and a search for lower electronic states. A charge counts only if it stays at the defect, and its periodic images are removed by this study's own solution of Komsa and Pasquarello's model for layered dielectrics. The single points are only of the charges that HSE06 holds. So small a cell can't show a shallow level. A layer's band edges are calculated apart, in the same functional on a k-mesh, and lined up by the potential at its inner atoms. They are the bulk material's, and lack a thin layer's confinement, though a monolayer's are those of the lone sheet. A crystal's have r²SCAN's shift from spin–orbit coupling, which nothing else has, and a glass's lie in the tails of its bands. No energy has vibrations or temperature.", "known_errors": "Against 10 measured activation energies of H₂'s reaction with dangling bonds and of the H's loss, with zero-point terms, HSE06 was 0.35 eV off on average (16% of their size). That missed our marks, but beat predicting no change between like cases. The others' mean misses were: HISS 0.36 eV (17%), r²SCAN 0.39 eV (18%). At the Si and Ge of a channel, its barriers counted from H₂ in the gas were on average 0.33 eV too low (21%), and its energies to free an H atom 0.48 eV too high (18%). Some of the measured barriers count from H₂ dissolved in the oxide, which could move that first error by 0.1 eV (6%) either way. Those are all in Si, SiGe, SiC or SiO₂, and no other material's, passivant's or step's energy was checked. r²SCAN's anharmonic X–H stretches were on average 2.6% from 12 measured ones, some of them on free surfaces. That failed our check, as it did no better between like cases than predicting no change. Against 10 measured levels of dangling bonds at Si and SiC under SiO₂, HSE06 was 0.58 eV off on average (28% of the gap). That failed our check, as it did no better between like cases than predicting no change. On Si its +1/0 levels were on average 0.31 eV too low (28%), and its 0/−1 levels 0.13 eV too high (12%). On SiC those of a C adatom over a second-layer C, which may not be the measured centre, were 2.01 eV too high (62%). Against 46 measured levels of main-group defects in bulk crystals, placed in the middle of such stacks' channels, HSE06 gave a value for 43, and was 0.13 eV off on average (7% of the gap). That missed our marks, but beat predicting no change between like cases. Against 24 measured levels of transition metals placed likewise, HSE06 was 0.18 eV off on average (13% of the gap). That passed our check. Against 7 measured valence offsets of heterojunctions, HSE06 was 0.12 eV off on average (23% of their size). That missed our marks, but beat predicting no change between like cases. HSE06's isotropic hyperfine couplings were a median of 22% from 9 measured ones. That missed our marks, but beat predicting no change between like cases. A 4×4 k-mesh moved r²SCAN's formation energies of seven defects by up to 0.03 eV (about 1%) in a stack on Si that is 12 Å wide, and a Si vacancy's by 0.18 eV (about 5%) in one of 11 Å. The search for forms had one round unless the method says two, and it can miss a lower one, above all in a glass. After one round, a harder search put some charge over 0.1 eV lower in r²SCAN in 18 of 70 random defects, by 0.55 eV on average (19% of those formation energies) and up to 1.3. After two, a third round did so in 8 of 50 others, by 0.47 eV on average (23% of those formation energies) and up to 1.0. A state with fewer than two unpaired electrons had our DFT code's light search for lower electronic states, and its standard one lowered none of 180 such states. In 139 defects, VASP's r²SCAN levels on the same structures differed by 0.02 eV on average (0.8% of the first layer's HSE06 gap). In 73 cases drawn at random, a wider search from another seed found a passivated form over 0.1 eV lower in r²SCAN for 21, by up to 3.44 eV (74% of its binding energy). In 69 cases, VASP's r²SCAN binding energy on the same structures differed by 0.03 eV on average (0.5%).", "notes": ["The lone interstitial: In HSE06's charge +1 it brings the new bond N77–H321. In HSE06's charge −1 it brings the new bonds Ga81–H321, Ga88–H321 and Ga96–H321.", "With the passivant: Other charges were tried only in r²SCAN, which gave none that HSE06 took up. This cell can't show a shallow level."], "conventions": "Edges, levels and orbitals count from each functional's own valence edge of GaN, where that layer comes nearest to the bare defect, though a lone interstitial inside that layer counts from the edge at its own place. A built-in field makes that edge vary with depth, which moves any energy that changes the charge. A binding energy is what it takes to remove the passivant, and a reaction energy is negative where passivation gives energy off. An energy at an edge or at mid-gap has the Fermi level there in GaN, and each defect in its lowest held charge. Atoms keep their numbers in the clean stack, added ones follow those, and z runs across the layers. Each near atom is at its periodic image nearest the defect, so a bond may cross the cell's edge. An IAO charge is an atom's charge in our DFT code's intrinsic atomic orbitals.", "band_edges_eV": {"HSE06": {"GaN": {"valence": 0.0, "conduction": 3.21}, "Al₀.₂₅Ga₀.₇₅N": {"valence": -0.25, "conduction": 3.47}}, "HISS": {"GaN": {"valence": 0.0, "conduction": 4.06}, "Al₀.₂₅Ga₀.₇₅N": {"valence": -0.28, "conduction": 4.32}}, "TASK": {"GaN": {"valence": 0.0, "conduction": 3.11}, "Al₀.₂₅Ga₀.₇₅N": {"valence": -0.26, "conduction": 3.42}}, "r²SCAN": {"GaN": {"valence": 0.0, "conduction": 2.36}, "Al₀.₂₅Ga₀.₇₅N": {"valence": -0.24, "conduction": 2.65}}, "G₀W₀ from HSE06, in the bulk crystal, on HSE06's scale, with no like correction to the defect's levels": {"known_error": "G₀W₀'s edges aren't shown to be better than the hybrids'. It has no vertex terms or vibrations, its gap of Si is 1.41 eV, or 26% over the 1.12 measured at room temperature, and a start from r²SCAN made seven crystals' gaps 6 to 15% narrower.", "GaN": {"valence": -0.8, "conduction": 3.11}, "Al₀.₂₅Ga₀.₇₅N": {"valence": -1.08, "conduction": 3.4}}}, "binding_energy_eV": {"against a free H atom": {"with both in charge 0": {"HSE06": 3.85, "HISS": 3.96}, "at the valence edge": {"HSE06": 3.85, "HISS": 3.96, "r²SCAN": 3.38}, "at mid-gap": {"HSE06": 2.32, "HISS": 2.33, "r²SCAN": 2.2}, "at the conduction edge": {"HSE06": 0.72, "HISS": 0.3, "r²SCAN": 1.02}}, "against interstitial H, as found at one place 5.3 Å into the GaN": {"at the valence edge, where HSE06 gives that the charge +1": {"HSE06": 0.88, "r²SCAN": 0.95}, "at mid-gap, where HSE06 gives that the charge +1": {"HSE06": 0.96, "r²SCAN": 0.95}, "at the conduction edge, where HSE06 gives that the charge −1": {"HSE06": 0.28, "r²SCAN": 0.74}}}, "reaction_energy_at_mid-gap_eV": {"exchanging atoms with H₂ molecules": {"HSE06": -0.06, "HISS": -0.07, "r²SCAN": 0.13}}, "effect on the gap of GaN": {"bare, it has a deep level in the gap; with the passivant, it is neutral across the gap": ["HSE06", "HISS"], "bare, it has the charge −1 across the gap, as a fixed charge or an ionised acceptor; with the passivant, it is neutral across the gap": ["r²SCAN"]}, "lowest_held_charges_as_the_Fermi_level_rises_through_that_gap": {"bare": {"HSE06": ["0", "−1"], "HISS": ["0", "−1"], "TASK": ["−1"], "r²SCAN": ["−1"]}, "passivated": {"HSE06": ["0"], "HISS": ["0"], "r²SCAN": ["0"]}}, "charge_transition_levels_eV": {"bare": {"0/−1": {"HSE06": 0.08, "HISS": 0.39, "TASK": -0.24}}, "passivated": "No deep level was found."}, "agreement_of_the_functionals": {"spread_of_the_binding_energy_at_mid-gap": "0.13 eV, or 6% of HSE06's binding energy", "all_give_the_reaction_with_the_elements_one_sign": false, "all_give_one_effect_on_the_gap": false}, "bare_at_mid-gap_in_HSE06": [{"charge": "−1", "net_spin_moment_mu_B": 0, "atoms": [{"atom": "Mg321", "bonds_angstrom": {"N108": 2.033, "N101": 2.034, "N99": 2.034, "N143": 2.054}, "bond_angles_degrees": [108.7, 108.8, 108.8, 110.1, 110.2, 110.2], "iao_charge": 1.63}], "new_bonds_angstrom": {"N99–Mg321": 2.03, "N101–Mg321": 2.03, "N108–Mg321": 2.03, "N143–Mg321": 2.05}, "largest_move_of_a_host_atom_angstrom": {"within 5 Å": 0.09, "beyond": 0.02}, "included_correction_for_periodic_images_eV": 0.09}], "passivated_in_HSE06": [{"charge": "0", "net_spin_moment_mu_B": 0, "atoms": [{"atom": "Mg321", "bonds_angstrom": {"N108": 2.021, "N99": 2.022, "N143": 2.041, "N101": 2.174}, "bond_angles_degrees": [108.3, 108.4, 108.8, 110.0, 110.6, 110.6], "iao_charge": 1.64}, {"atom": "H322", "bonds_angstrom": {"N101": 1.024}, "iao_charge": 0.31}], "new_bonds_angstrom": {"N99–Mg321": 2.02, "N101–Mg321": 2.17, "N101–H322": 1.02, "N108–Mg321": 2.02, "N143–Mg321": 2.04}, "largest_move_of_a_host_atom_angstrom": {"within 5 Å": 0.27, "beyond": 0.03}, "included_correction_for_periodic_images_eV": 0.0, "near_atoms_angstrom": {"N101": [0.0, 0.54, -0.19], "H322": [0.0, 1.52, -0.51], "Mg321": [0.0, -1.52, 0.51], "Ga121": [-1.72, 1.23, 0.62], "Ga113": [1.72, 1.24, 0.61], "Ga85": [0.0, 0.25, -2.2], "N143": [0.0, -1.52, 2.55], "N108": [-1.65, -2.48, -0.13], "N99": [1.66, -2.48, -0.13], "N73": [-1.6, 1.2, -2.71], "N65": [1.6, 1.2, -2.7], "N97": [-1.6, 3.05, -0.09], "N105": [1.6, 3.05, -0.09], "Ga92": [-1.61, -2.49, -2.04], "Ga83": [1.62, -2.49, -2.04], "Ga81": [-1.6, 3.04, -2.06], "Ga89": [1.6, 3.05, -2.06], "Ga117": [0.0, 3.98, 0.56], "Ga147": [1.58, -2.45, 3.12]}}], "hydrogen's_vibrations_in_r²SCAN": {"charge": "0", "stretches_with_only_that_bond's_atoms_moving_per_cm": [{"bond": "N101–H322", "length_angstrom": 1.024, "with_H": {"harmonic": 3333, "anharmonic_fundamental": 3164}, "with_D": {"harmonic": 2436, "anharmonic_fundamental": 2345}}], "harmonic_modes_of_its_H_with_all_other_atoms_held_per_cm": [978, 1000, 3231], "their_zero_point_energy_eV": {"H": 0.323, "D": 0.228}}, "higher_forms_with_the_passivant": {"charge 0": {"HSE06": [{"eV_higher": 0.05, "net_spin_moment_mu_B": 0, "new_bonds_angstrom": {"N79–Mg321": 2.37, "N99–Mg321": 1.96, "N101–Mg321": 1.97, "N108–Mg321": 1.97, "N143–H322": 1.0, "Mg321–H322": 1.95}}], "r²SCAN": [{"eV_higher": 0.07, "net_spin_moment_mu_B": 0, "new_bonds_angstrom": {"N79–Mg321": 2.37, "N99–Mg321": 1.97, "N101–Mg321": 1.97, "N108–Mg321": 1.97, "N143–H322": 1.01, "Mg321–H322": 1.95}}, {"eV_higher": 0.28, "net_spin_moment_mu_B": 0, "new_bonds_angstrom": {"N99–Mg321": 1.96, "N101–H322": 1.02, "N108–Mg321": 1.96, "N143–Mg321": 2.04, "Mg321–H322": 1.8}}, {"eV_higher": 0.61, "net_spin_moment_mu_B": 0, "new_bonds_angstrom": {"N99–Mg321": 2.03, "N101–Mg321": 2.03, "N108–Mg321": 2.04, "Ga116–H322": 1.91, "N132–H322": 1.01, "N143–Mg321": 2.05}, "broken_bonds_angstrom": {"Ga116–N132": 2.9}}, {"eV_higher": 0.79, "net_spin_moment_mu_B": 0, "new_bonds_angstrom": {"N99–Mg321": 2.03, "N101–Mg321": 2.03, "N108–Mg321": 2.03, "N132–H322": 1.02, "N143–Mg321": 2.07, "Ga156–H322": 1.87}, "broken_bonds_angstrom": {"N132–Ga156": 2.6}}]}}, "charges_tried_and_not_held_with_the_passivant": {"r²SCAN": {"+2": "a hole lay in the stack's own filled states, wholly or in part", "+1": "a hole lay in the stack's own filled states, wholly or in part"}}, "run_times": ["r²SCAN relaxation in our DFT code, 19 runs (320 to 321 atoms): 90 to 454 s each on 16 vCPUs (AMD EPYC, Intel Xeon).", "search of the defect's forms with the learned potential PET-MAD, 6 runs (320 to 321 atoms): 148 to 578 s each on 16 vCPUs (AMD EPYC, Intel Xeon).", "r²SCAN single point with a search for lower states in our DFT code, 4 runs (320 to 321 atoms): 120 to 297 s each on 32 vCPUs (AMD EPYC, Intel Xeon).", "r²SCAN rough single points on the proposed forms in our DFT code, 15 runs (320 to 321 atoms): 137 to 370 s each on 16 vCPUs (AMD EPYC, AMD EPYC 9755, Intel Xeon, Intel Xeon 6975P-C).", "r²SCAN relaxation in our DFT code, 24 runs (320 to 321 atoms): 11 to 25 s each on one H100.", "relaxations with a learned potential, and not DFT, 11 runs (320 to 321 atoms): 7 to 17 s each on one shared H100.", "r²SCAN single point with a search for lower states in our DFT code, 3 runs (320 to 321 atoms): 15 to 16 s each on one H100.", "HSE06 relaxation in our DFT code (320 atoms): 226 s on 32 vCPUs (AMD EPYC).", "HSE06 single point with a search for lower states in our DFT code, 4 runs (320 to 321 atoms): 48 to 52 s each on one H200.", "HSE06 relaxation in our DFT code, 6 runs (320 to 321 atoms): 18 to 58 s each on one H100.", "HSE06 single point with a search for lower states in our DFT code, 3 runs (320 to 321 atoms): 56 to 71 s each on one H100.", "HISS single point with a search for lower states in our DFT code, 3 runs (320 to 321 atoms): 70 to 84 s each on one H100.", "HISS single point with a search for lower states in our DFT code (320 atoms): 78 s on one H200.", "TASK single point with a search for lower states in our DFT code, 2 runs (320 atoms): 15 to 23 s each on one H100.", "TASK single point with a search for lower states in our DFT code (320 atoms): 158 s on 32 vCPUs (AMD EPYC).", "r²SCAN displacements of hydrogen in our DFT code (321 atoms): 1,442 s on 16 vCPUs (AMD EPYC 9755).", "r²SCAN relaxation in our DFT code, 7 runs (321 atoms): 105 to 498 s each on 32 vCPUs (AMD EPYC, Intel Xeon).", "HSE06 relaxation in our DFT code, 4 runs (321 atoms): 16 to 28 s each on one H200."]}